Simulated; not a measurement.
{"formula": "SrNbF6", "space_group": "R-3m", "property": "phonon spectrum", "method": {"name": "harmonic phonons by finite displacements in r²SCAN", "program": "The DFT code for the forces and phonopy 4.13 for the interpolation, with our own scripts for the force constants and sums", "known_error": "In our tests of r²SCAN on magnetic insulators, mostly with a U, the highest optical frequency at Γ, without any longitudinal shift, was typically 1% from the measured one and at worst 35% (17 crystals), and the entropy, which lacks the spins' part, up to 22% too low (4)."}, "notes": ["The force constants are from frozen waves at 4 distinct wavevectors, on a superlattice that is at least 12 Å across.", "The LO–TO splitting is from Born charges and ε∞ found by perturbation theory with PBEsol+U, on the crystal as relaxed in PBEsol+U, with a U of 3.5 eV on Nb, so the longitudinal modes and the highest frequency are less sure than the rest.", "The sums over the modes are given whether or not the crystal survives to each temperature, and leave out anharmonicity, thermal expansion and the spins' part.", "An instability between the calculated wavevectors could be missed, as could a weak one to a uniform strain.", "The Debye temperature is that of a Debye spectrum with the same mean frequency, and can lie far from the usual one, which rests on the sound waves.", "Wavevectors q are in the reciprocal axes of the conventional cell.", "The remaining notes are on the crystal's structure and ground state.", "r²SCAN can choose the wrong magnetic order, or give one to a crystal that really has none."], "caution": "Some of these results are doubtful; see the notes after them.", "values": {"has_imaginary_modes": null, "highest_frequency_cm-1": 631, "optical_frequencies_at_gamma_cm-1": [15, 15, 18, 104, 104, 135, 147, 163, 163, 203, 207, 207, 224, 256, 256, 294, 294, 487, 519, 519, 631], "frequencies_at_zone_boundary_cm-1": {"q = (0, 1/2, 1)": [17, 28, 30, 52, 69, 70, 113, 113, 140, 142, 153, 163, 180, 188, 218, 238, 262, 264, 276, 467, 496, 524, 532, 621], "q = (1/2, 0, 1/2)": [37, 39, 46, 84, 87, 112, 114, 130, 138, 141, 145, 160, 185, 206, 211, 213, 247, 260, 272, 288, 495, 522, 622, 630], "q = (0, 0, 3/2)": [44, 45, 45, 93, 93, 110, 129, 134, 134, 142, 142, 153, 179, 179, 216, 228, 244, 244, 296, 296, 522, 522, 602, 622]}, "dispersion_cm-1": {"(ζ, 0, 0)": {"ζ = 0": [0, 0, 0, 15, 15, 18, 104, 118, 135, 147, 163, 197, 203, 207, 207, 224, 255, 256, 294, 294, 487, 519, 630, 631], "ζ = 3/8*": [34, 41, 43, 67, 72, 99, 105, 122, 142, 143, 154, 166, 195, 202, 204, 225, 253, 258, 272, 312, 493, 521, 622, 625], "ζ = 3/4*": [20, 44, 44, 50, 89, 99, 119, 121, 135, 143, 154, 160, 197, 198, 200, 228, 243, 264, 287, 322, 511, 523, 599, 622], "ζ = 9/8*": [34, 46, 47, 61, 64, 99, 120, 121, 132, 146, 156, 162, 183, 199, 206, 228, 252, 253, 290, 315, 521, 522, 595, 624], "ζ = 3/2": [17, 28, 30, 52, 69, 70, 113, 113, 140, 142, 153, 163, 180, 188, 218, 238, 262, 264, 276, 467, 496, 524, 532, 621]}, "(ζ, ζ, 0)": {"ζ = 0": [0, 0, 0, 15, 15, 18, 104, 118, 135, 147, 163, 197, 203, 207, 207, 224, 255, 256, 294, 294, 487, 519, 630, 631], "ζ = 1/6*": [24, 31, 34, 42, 75, 84, 106, 121, 141, 141, 158, 178, 198, 202, 209, 219, 256, 256, 290, 293, 491, 521, 625, 628], "ζ = 1/4*": [34, 39, 43, 56, 86, 101, 109, 123, 139, 143, 153, 164, 194, 195, 209, 220, 258, 259, 286, 314, 493, 523, 616, 623], "ζ = 1/3*": [34, 43, 56, 66, 76, 89, 108, 116, 141, 142, 152, 164, 188, 191, 210, 226, 261, 262, 280, 363, 495, 527, 593, 621], "ζ = 1/2": [17, 28, 30, 52, 69, 70, 113, 113, 140, 142, 153, 163, 180, 188, 218, 238, 262, 264, 276, 467, 496, 524, 532, 621]}, "(0, 0, ζ)": {"ζ = 0": [0, 0, 0, 15, 15, 18, 104, 104, 135, 163, 163, 190, 203, 207, 207, 224, 255, 255, 294, 294, 519, 519, 597, 631], "ζ = 3/8*": [19, 19, 23, 31, 31, 32, 107, 107, 134, 161, 161, 185, 204, 204, 204, 226, 255, 255, 295, 295, 519, 519, 598, 630], "ζ = 3/4*": [33, 34, 34, 58, 58, 65, 114, 114, 132, 156, 156, 175, 195, 195, 209, 229, 252, 252, 295, 295, 521, 521, 599, 627], "ζ = 9/8*": [41, 43, 43, 82, 82, 94, 125, 125, 130, 149, 149, 162, 184, 184, 214, 229, 247, 247, 296, 296, 522, 522, 601, 623], "ζ = 3/2": [44, 45, 45, 93, 93, 110, 129, 134, 134, 142, 142, 153, 179, 179, 216, 228, 244, 244, 296, 296, 522, 522, 602, 622]}}, "density_of_states": {"bin_width_cm-1": 40, "percent_of_modes": [7, 13, 11, 15, 10, 10, 11, 3, 1, 1, 0, 0, 4, 5, 2, 6]}, "mean_frequency_cm-1": 224, "mean_frequency_by_element_cm-1": {"Sr": 145, "Nb": 257, "F": 232}, "debye_temperature_of_the_mean_frequency_K": 429, "widest_gap_cm-1": 20, "branch_groups": [{"branches": 20, "range_cm-1": [0, 467], "kinetic_energy_percent": {"F": 74, "Sr": 15, "Nb": 11}}, {"branches": 4, "range_cm-1": [487, 631], "kinetic_energy_percent": {"F": 81, "Nb": 19}}], "zero_point_energy_meV_per_atom": 41.6, "vibrational_free_energy_meV_per_atom": {"50 K": 41, "100 K": 36, "200 K": 16, "298 K": -13, "600 K": -143, "1000 K": -373}, "vibrational_entropy_J_per_K_mol_atoms": {"50 K": 5.3, "100 K": 12.7, "200 K": 24.3, "298 K": 32.6, "600 K": 48.8, "1000 K": 61.3}, "isochoric_heat_capacity_J_per_K_mol_atoms": {"50 K": 7.5, "100 K": 13.8, "200 K": 19.6, "298 K": 21.9, "600 K": 24.1, "1000 K": 24.6}, "isochoric_specific_heat_at_298_K_J_per_g_K": 0.595, "mean_on_site_force_constant_N_per_m": {"Sr": 127, "Nb": 549, "F": 96}, "rms_displacement_along_one_axis_at_298_K_Å": null, "rms_displacement_along_one_axis_at_0_K_Å": null, "rms_displacement_by_axis_at_298_K_Å": null}, "structure": {"cell": {"a": 6.337, "c": 14.621}, "sites": [["Sr", "3a", 0, 0, 0], ["Nb", "3b", 0, 0, 0.5], ["F", "18h", 0.1524, 0.8476, 0.5728]], "relaxed_in": "r²SCAN", "starting_structure": "a calculated one, made by putting other elements into a structure from the Materials Project or the Crystallography Open Database and relaxing it with the learned potential PET-OMat"}, "ground_state": {"method": "r²SCAN", "program": "dft", "energy_above_hull_meV_per_atom": 62, "magnetic_order": "ferromagnetic", "kind_of_order_is_decided_in_this_method": false}, "notes_on_the_results": {"notes": ["No mode is imaginary at the wavevectors that were calculated. Between them the interpolation dips to 7i cm⁻¹ in a few modes, which is probably its own error. Calculated directly at q = (1/8, 0, 1/2), where it gave 7i, the lowest mode is 18 cm⁻¹.", "The mode of 15 cm⁻¹ at Γ is within the calculation's noise of zero, and so might be imaginary.", "The optical frequencies at Γ are without the shift of the longitudinal modes, which takes none above the highest.", "The zone's boundary is listed only where a wave doubles the cell. The softest mode there has 100% of its kinetic energy on F. F moves furthest.", "The displacements are unsettled and may be far off, and the sums at 50 to 200 K are less sure than the rest, since they rest on the longest waves, which the interpolation makes too soft.", "The forces are those of its calculated ferromagnetic order at 0 K.", "The dispersion's lines are in the reciprocal axes of the conventional cell, and run from Γ up to the wave that doubles the primitive cell. A point with * is interpolated, which is least sure for the lowest branches, and can make a real mode imaginary. At ζ = 0 the longitudinal modes have their shift for that direction. Here the interpolation may well make the lowest modes too soft.", "The remaining notes are on the crystal's structure and ground state.", "The crystal's relaxation began in space group R-3 with 8 atoms in the primitive cell, and ended within 0.03 Å of the higher symmetry of space group R-3m.", "The magnetic order is undecided, since the lowest states are too close to rank with confidence.", "The gap depends on the order: in r²SCAN and on the same k-points, another state, with opposed spins and no net moment, has a gap that is 0.07 eV wider.", "Without a U, the gap in r²SCAN of a compound with moments on an open d shell can be several times too narrow."]}, "run_times": {"this_property": ["r²SCAN single point, 2 runs (8 atoms, 400 k-points, spin-polarised): 26 to 53 s each on 4 vCPUs (AMD EPYC).", "r²SCAN single point, 34 runs (spin-polarised): from 24 s (8 atoms, 400 k-points) to 7.2 min (64 atoms, 50 k-points) on 16 vCPUs (AMD EPYC), summing to 60 min.", "PBEsol+U single point, 4 runs (8 atoms, spin-polarised): from 5 s (3×3×3 k-mesh, light settings) to 7 s (4×4×4 k-mesh) on 4 vCPUs (AMD EPYC), summing to 24 s.", "PBEsol+U search for the lowest filling of the orbitals, 2 runs (8 atoms, 16 k-points, spin-polarised, light settings): 3 to 9 s each on 4 vCPUs (AMD EPYC).", "PBEsol+U relaxation (8 atoms, 4×4×4 k-mesh, spin-polarised, 8 steps): 16 s on 4 vCPUs (AMD EPYC).", "PBEsol+U relaxation (8 atoms, 6×6×6 k-mesh, spin-polarised, 2 steps): 7 s on 16 vCPUs (AMD EPYC).", "PBEsol+U single point with band energies, 2 runs (8 atoms, 6×6×6 k-mesh, spin-polarised): 17 s (bands at 44 k-points) and 20 s (bands at 81 k-points) on 4 vCPUs (AMD EPYC).", "PBEsol+U DFPT permittivity and Born charges with their ground state (8 atoms, 98 k-points, further k-points of its own for the field's response, spin-polarised): 26 s on 16 vCPUs (AMD EPYC).", "phonopy, phonon spectrum and thermal properties from given force constants (8 atoms): 2 s on 4 vCPUs (AMD EPYC).", "phonopy, phonon density of states from given force constants (8 atoms): 3 s on 4 vCPUs (AMD EPYC).", "phonopy, phonon dispersion from given force constants (8 atoms): 2 s on 4 vCPUs (AMD EPYC).", "Together these used 16 vCPU-hours."]}}